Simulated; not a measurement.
{"formula": "LaS2", "space_group": "P2_1/c", "property": "Bader charges", "method": {"name": "r²SCAN, with Bader's analysis of the density", "program": "our DFT code", "known_error": "In our tests on over 100 crystals, our DFT code's and VASP's mean charges of an element differed by 0.01 e in the median, and by about 0.3 e at most, in perchlorates, where our DFT code's match a calculation with all the electrons."}, "notes": ["Sites are numbered by element in the order of the structure's list, and are given only where an element's atoms differ by 0.05 e or more.", "A Bader charge is not an oxidation state: in a salt it's usually smaller, and in an alloy it also counts how the atoms share the space.", "Our own script averages the atoms' charges, and gives any maximum of the density on a bond between two like atoms of a non-metal or metalloid to those atoms."], "structure": {"cell": {"a": 8.215, "b": 4.149, "c": 8.226, "beta": 90.08}, "sites": [["La", "4e", 0.2232, 0.2082, 0.3695], ["S", "4e", 0.1347, 0.7352, 0.1261], ["S", "4e", 0.4974, 0.65, 0.3954]], "relaxed_in": "r²SCAN", "starting_structure": "a calculated one from the Materials Project"}, "values": {"mean_charges_e": {"La": 1.92, "S": -0.96}, "charges_of_unlike_sites_e": {"S1": -1.28, "S2": -0.64}, "mean_basin_volumes_Å3": {"La": 20.2, "S": 25.0}}, "ground_state": {"method": "r²SCAN", "program": "our DFT code", "energy_above_hull_meV_per_atom": 0, "magnetic_order": "none"}, "notes_on_the_results": {"notes": ["The remaining notes are on the crystal's structure and ground state.", "At its size, the gap in r²SCAN is typically 20 to 40% too narrow, by our tests, and can be under half the real one."]}, "run_times": {"this_property": ["Our DFT code, r²SCAN single point with Bader charges (12 atoms, 150 k-points): 12 s on 4 vCPUs (AMD EPYC)."]}}